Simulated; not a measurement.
{"title": "Selective deposition: H₂ [hydrogen] on what Mo(NMe₂)₄ [tetrakis(dimethylamido)molybdenum] leaves on Si(100)-(2×1), with one H on each dimer atom", "notation": "A star marks what is bound to the surface. NMe₂ is dimethylamido. Where an atom is called the face's, it may be the fragment's.", "series": [{"series": "Selective deposition: H₂ [hydrogen] on what Mo(NMe₂)₄ [tetrakis(dimethylamido)molybdenum] leaves on each surface", "what_changes": "the surface"}, {"series": "Selective deposition: H₂ [hydrogen] on what each precursor leaves on Si(100)-(2×1), with one H on each dimer atom", "what_changes": "the precursor"}, {"series": "Selective deposition: each co-reactant on what Mo(NMe₂)₄ [tetrakis(dimethylamido)molybdenum] leaves on Si(100)-(2×1), with one H on each dimer atom", "what_changes": "the co-reactant"}], "method": {"slab": "The slab was cut from the bulk crystal, with 7 atomic layers and an H-capped back. The lowest 2 layers and their H are held. It carries the product of the fastest first reaction that was found, Si–H* + Mo(NMe₂)₄ → Si–Mo(NMe₂)₃* + HNMe₂. For this record DFT relaxed all but the 32 held atoms of the slab's 107 (MoSi₅₆C₆H₄₁N₃), in a periodic cell of 10.87 by 10.87 Å at 90° (1.18 nm²) that is 30 Å high.", "dft": "Plane-wave PAW DFT in our DFT code, with a cutoff of 510 eV (around which the plane waves fade out), a 2×2 mesh of k-points shifted from Γ by 0.5 and 0.5 of a step, Gaussian smearing of 0.01 eV and a dipole correction. Each gas is one molecule in a box, at the same cutoff. Structures were converged on r²SCAN+rVV10's own forces, to 0.03 eV/Å unless a doubt says otherwise, by our optimiser, in which a learned potential only chooses the next point. Each energy is then a single point with a search for lower electronic states, magnetic ones included. The values in HSE06-D3(BJ), optB88-vdW and rev-vdW-DF2 are such single points on r²SCAN+rVV10's structures, and not those methods' own minima or saddles. VASP 6.6.1 repeated r²SCAN+rVV10's single points, with its own PAW datasets and a cutoff of 600 eV. ωB97M-V was run only where r²SCAN+rVV10 gives the slab a gap of over 1.2 eV in all the states concerned.", "search_for_poses": "The bound state is the lowest unreacted one that the searches for reactions met, so only places near the reacting sites were tried.", "search_for_reactions": "The sorts of reaction were chosen by rule, from the molecule's groups and the face's sites. Each was searched with the potential PET-MAD (PET-MAD-S 1.6, learned from r²SCAN without spin), with D3(BJ) added, from many docked starts at a few sites of each kind, by climbing from half-made bonds and by driving them. A second search with a learned potential proposed further paths. DFT followed the likeliest paths of the likeliest sorts, going by their tops and by how firmly their products are held. A product is its own path's, and a lower one may lie at another site. A saddle has a negative curvature in DFT, and was followed down on both sides. No barrier was searched for between the gas, the bound state and a path's own start. A lower path, or another reaction altogether, may exist.", "warnings": "The optimiser's points go through the program's interface for dynamics, which can warn of a trajectory's energy whenever the search jumps to an unrelated structure. A real change of electronic state at a given structure shows against its single point, and is then listed as a doubt.", "states": "All of these are r²SCAN+rVV10's, unless a key names another method. An atom's number is its place in the cell, and a bonded neighbour is any atom within about 1.3 times the sum of the covalent radii, which at a saddle can be a mere contact. Energies count from the surface before the step, with any arriving gas far away. An imaginary wavenumber is from DFT's curvature along a direction that the optimiser's model gave, so its size is a lower limit. Bader's charges are left out where their basins were doubtful, and on a slab with covalent bonds between like atoms, where their signs can mislead. Löwdin's are on another scale, and are too positive by the electrons that their orbitals miss, as their mean shows. A slab's gap and edges are those of the whole thin slab at its k-points, surface states and underside included, so they aren't the material's own. Those points omit Γ, so they can overstate even the slab's gap, and serve only to compare states. Where a molecule has no bound empty level, its LUMO is a state of its box. The dipole is the whole cell's, and is positive where its positive end is on top. Lists of vibrations hold the other atoms still, and so can give a smaller imaginary one. Positions are those of the molecule and the atoms that hold it, with the vacuum along +z."}, "known_errors": ["This method's transition states missed our check against measurements: r²SCAN+rVV10 put 18 of 19, mostly of small molecules on silicon and metals, lower against the gas than experiments do, and was off by 0.38 eV on average (76% of their mean size, or 3.7 decades in a rate at 250 °C), and rev-vdW-DF2 by 0.30 eV (59%). A second check judged r²SCAN+rVV10's mean errors by pass marks that we fixed beforehand. Its measurements are mostly of small molecules, and its desorptions mostly of weakly bound ones, near 200 K. The 55 free-energy barriers to desorption from metals were 22% off, mostly too high, which passes, but is no better than guessing one value for all (rev-vdW-DF2 was 30% off, mostly too low, and misses). Without Au and Ag r²SCAN+rVV10's error is 32%, which would miss. The 31 on bare oxides and graphite were 18% off, which passes (rev-vdW-DF2 was 29% off, and misses). The 20 prefactors of desorption were 1.5 decades off, mostly too high, which only just passes, but is no better than guessing one value for all. The 16 free-energy barriers to a first reaction on metals were 26% off, mostly too low, which misses (rev-vdW-DF2 was 26% off, mostly too low, and misses). The 14 free-energy barriers to a layer's decomposition on metals were 51% off, mostly too high, which misses, and is no better than guessing one value for all (rev-vdW-DF2 was 50% off, and misses). The worst was four times too high, in a perfect layer that left its fragments no free site, and 3 more layers gave no value. The 10 chances that a precursor reacts at a collision were 4.2 decades off, too high in 8, which misses, and is no better than guessing one value for all (rev-vdW-DF2 was 4.0 decades off, too high in 8, and misses). About half of those references are our estimates from the dose that saturates a face, whereas the calculation is for its best site. The 12 chances that H₂ or CH₄ reacts at a collision with a metal were 1.6 decades off, too high in 12, which passes (rev-vdW-DF2 was 1.0 decades off, too high in 10, and passes). The 43 full layers' densities were 27% off, which misses. On metals the outcome was right for 42 of 43 molecules that react on heating, and 18 of 27 that leave whole, which misses. Another 5 of its slowest cases hadn't ended. No rate was checked for a precursor of Mo, Ru or Hf, on a native oxide, or for any precursor on a layer.", "In r²SCAN+rVV10, 39 bound states moved by 0.02 eV on average (1% of the binding), and by 0.2 eV at most. The tops of 34 fastest reactions moved by 0.11 eV (11% of the barrier): four were lower by 0.1 to 0.5 eV, and three were higher, the worst by 0.8 and 1.2 eV. Once a slower reaction's top fell by 0.5 eV, which made it the fastest. Both searches share their potentials and their rules for sites, so they can miss the same path.", "Outside the rates, energies are electronic ones, extrapolated to no smearing, with no zero-point, thermal or entropy terms and no spin–orbit coupling. They hold for this slab and coverage, and the slab's size wasn't varied for this case.", "The face is one ideal slab, without steps, defects or impurities other than any that its description names, and it carries one such molecule in each cell.", "These are calculated steps on ideal slabs, and no forecast of whether or where a film grows, even where the methods agree. A rule that we built on such steps called 22 of 50 published cases of selective deposition rightly (44%), where always saying “no selectivity” gets 25.", "Our H-terminated Si(100) is taken to keep all its H, but a dimer's loss of H₂ costs only 2.2 eV on average in r²SCAN+rVV10. So a hot face has some bare dimers, whose reactions are left out, and can outweigh those that are given."], "doubts": ["This is the flat monohydride, whereas a wafer that was last cleaned in HF is rougher and richer in H.", "The fragment is taken as given. By r²SCAN+rVV10 at 250 °C and 10 Pa it forms at 10^-1.6 s⁻¹ for each site. That first reaction has doubts of its own.", "Some of these results are doubtful; see the notes after them."], "binding": {"value": {"quantity": "adsorption energy, which is negative where it binds. With its sign turned it's the barrier to desorption, if none lies in the way of adsorption", "eV": {"r²SCAN+rVV10": -0.3, "HSE06-D3(BJ)": -0.13, "optB88-vdW": -0.22, "rev-vdW-DF2": -0.26, "r²SCAN+rVV10 in VASP": -0.3}, "agreement": "The slab's 4 methods with dispersion agree on the sign, and span 0.17 eV, or 57% of r²SCAN+rVV10's value."}, "held_by": "2 bonds between its H and the face's Mo", "shortest_distances_Å": {"its H to the face's Mo": 1.87}, "its_most_stretched_bond": "H–H, by 14%", "states": {"the surface alone": {"bonded_neighbours_Å": {"Mo80": "N91 1.91, N82 1.91, N100 1.93, Si53 2.50"}, "loewdin_charges_e": {"Mo80": 0.9, "mean of all atoms": 0.04}, "gap_eV": {"r²SCAN+rVV10": 0.73, "HSE06-D3(BJ)": 1.55}, "band_edges_from_the_vacuum_eV": {"r²SCAN+rVV10": {"highest_filled": -3.16, "lowest_empty": -2.43}, "HSE06-D3(BJ)": {"highest_filled": -3.88, "lowest_empty": -2.33}}, "dipole_e_Å": 0.79}, "the free molecule": {"bonded_neighbours_Å": {"H108": "H109 0.74", "H109": "H108 0.74"}, "loewdin_charges_e": {"H108": 0.04, "H109": 0.04, "mean of all atoms": 0.04}, "homo_lumo_gap_eV": {"r²SCAN+rVV10": 10.91, "HSE06-D3(BJ)": 11.49}}, "the bound molecule": {"bonded_neighbours_Å": {"Mo80": "H109 1.87, H108 1.89, N100 1.93, N91 1.94, N82 1.96, Si53 2.53", "H108": "H109 0.85, Mo80 1.89", "H109": "H108 0.85, Mo80 1.87"}, "loewdin_charges_e": {"Mo80": 0.89, "H108": 0.02, "H109": 0.01, "mean of all atoms": 0.04}, "gap_eV": {"r²SCAN+rVV10": 1.48, "HSE06-D3(BJ)": 2.06}, "dipole_e_Å": 0.73}}, "vibrations": {"method": "r²SCAN+rVV10, harmonic, with imaginary wavenumbers written as negative", "moving_atoms": "H2", "zero_point_energy_less_the_reactants_eV": 0.19, "wavenumbers_per_cm": [2894, 1596, 936, 871, 640, 554]}, "positions_Å": "Si53 7.63 5.93 15.13; Mo80 7.68 5.40 17.60; N82 9.61 5.43 17.98; N91 7.25 7.06 18.52; N100 7.32 3.55 18.03; H108 5.91 5.42 16.97; H109 5.82 5.34 17.80"}, "notes_on_the_binding": ["HSE06-D3(BJ)'s values are less sure, since the program warned of the bound molecule (dispersion reference change)."], "reactions": [{"sort": "transfer of its hydrogen to the fragment's NMe₂", "equation": "Mo(NMe₂)₃* + H₂ → MoH(NMe₂)₂* + HNMe₂", "reacting_bonds": {"where_the_path's_search_began": "at the grafted Mo, with the molecule's hydrogen going straight to the NMe₂", "bonds_to_form": ["H109–N100", "Mo80–H108"], "bonds_to_break": ["H108–H109"], "bonds_free_to_break_or_stay": ["Mo80–N100"]}, "outcome": "One saddle was found on the path.", "doubts": ["Some of these results are doubtful; see the notes after them."], "values": [{"quantity": "barrier, from the bound molecule to the highest saddle", "eV": {"r²SCAN+rVV10": 1.13, "HSE06-D3(BJ)": 1.04, "optB88-vdW": 1.16, "rev-vdW-DF2": 1.13, "r²SCAN+rVV10 in VASP": 1.13}, "agreement": "The slab's 4 methods with dispersion span 0.12 eV, or 11% of r²SCAN+rVV10's value."}, {"quantity": "energy of the highest saddle, from the reactants apart", "eV": {"r²SCAN+rVV10": 0.84, "HSE06-D3(BJ)": 0.91, "optB88-vdW": 0.94, "rev-vdW-DF2": 0.87, "r²SCAN+rVV10 in VASP": 0.83}, "agreement": "The slab's 4 methods with dispersion agree on the sign, and span 0.10 eV, or 12% of r²SCAN+rVV10's value."}, {"quantity": "reaction energy with all the products on the surface, from the reactants apart", "eV": {"r²SCAN+rVV10": 0.14, "HSE06-D3(BJ)": 0.02, "optB88-vdW": 0.29, "rev-vdW-DF2": 0.24, "r²SCAN+rVV10 in VASP": 0.14}, "agreement": "The slab's 4 methods with dispersion agree on the sign, and span 0.27 eV, or 193% of r²SCAN+rVV10's value."}, {"quantity": "reaction energy with the by-product in the gas, from the reactants apart", "eV": {"r²SCAN+rVV10": 0.79, "HSE06-D3(BJ)": 0.83, "optB88-vdW": 1.06, "rev-vdW-DF2": 0.83, "r²SCAN+rVV10 in VASP": 0.82}, "agreement": "The slab's 4 methods with dispersion agree on the sign, and span 0.27 eV, or 34% of r²SCAN+rVV10's value."}, {"quantity": "desorption energy of the by-product, which includes the surface's relaxation afterwards, with no barrier searched for", "eV": {"r²SCAN+rVV10": 0.66, "HSE06-D3(BJ)": 0.81, "optB88-vdW": 0.78, "rev-vdW-DF2": 0.59, "r²SCAN+rVV10 in VASP": 0.68}, "agreement": "The slab's 4 methods with dispersion agree on the sign, and span 0.22 eV, or 33% of r²SCAN+rVV10's value."}], "notes": ["Where two minima follow each other on the path, the saddle between them wasn't located. They can differ in conformation or in bonding.", "HSE06-D3(BJ)'s values are less sure, since the program warned of the path's start and the saddle (dispersion reference change)."], "states": [{"state": "the path's start", "is": "a minimum", "energy_eV": -0.3, "lengths_Å": {"H109–N100": 2.34, "Mo80–H108": 1.89, "H108–H109": 0.85, "Mo80–N100": 1.93}, "bonded_neighbours_Å": {"Mo80": "H109 1.87, H108 1.89, N100 1.93, N91 1.94, N82 1.96, Si53 2.53", "N100": "C101 1.44, C99 1.45, Mo80 1.93", "H108": "H109 0.85, Mo80 1.89", "H109": "H108 0.85, Mo80 1.87"}, "loewdin_charges_e": {"Mo80": 0.89, "N100": -0.32, "H108": 0.02, "H109": 0.01, "mean of all atoms": 0.04}, "gap_eV": {"r²SCAN+rVV10": 1.48, "HSE06-D3(BJ)": 2.06}, "dipole_e_Å": 0.73, "other_bonds_since_the_reactants": "Mo80–H109 formed"}, {"state": "the saddle", "is": "a saddle", "energy_eV": 0.84, "lengths_Å": {"H109–N100": 1.26, "Mo80–H108": 1.92, "H108–H109": 1.1, "Mo80–N100": 2.06}, "angles_deg": {"H108–H109–N100": 148, "Mo80–N100–H109": 67, "H109–H108–Mo80": 75, "N100–Mo80–H108": 69}, "imaginary_wavenumber_per_cm": 1174, "bonded_neighbours_Å": {"Mo80": "N91 1.91, N82 1.96, N100 2.06, H108 1.92, H109 1.95, Si53 2.50", "N100": "H109 1.26, C101 1.44, C99 1.45, Mo80 2.06", "H108": "Mo80 1.92", "H109": "N100 1.26, Mo80 1.95"}, "loewdin_charges_e": {"Mo80": 0.84, "N100": -0.31, "H108": -0.25, "H109": 0.22, "mean of all atoms": 0.04}, "gap_eV": {"r²SCAN+rVV10": 0.94, "HSE06-D3(BJ)": 1.76}, "dipole_e_Å": 0.82}, {"state": "intermediate 1", "is": "a minimum", "energy_eV": 0.37, "lengths_Å": {"H109–N100": 1.02, "Mo80–H108": 1.76, "H108–H109": 1.93, "Mo80–N100": 2.2}}, {"state": "the path's end", "is": "a minimum", "energy_eV": 0.14, "lengths_Å": {"H109–N100": 1.02, "Mo80–H108": 1.79, "H108–H109": 2.73, "Mo80–N100": 2.21}, "bonded_neighbours_Å": {"Mo80": "H108 1.79, N82 1.91, N91 1.96, N100 2.21, Si53 2.42", "N100": "H109 1.02, C101 1.47, C99 1.48, Mo80 2.21", "H108": "Mo80 1.79, Si53 1.80", "H109": "N100 1.02"}, "loewdin_charges_e": {"Mo80": 0.75, "N100": -0.31, "H108": -0.17, "H109": 0.32, "mean of all atoms": 0.04}, "gap_eV": {"r²SCAN+rVV10": 0.97, "HSE06-D3(BJ)": 1.67}, "dipole_e_Å": 1.09, "other_bonds_since_the_reactants": "Si53–H108 formed"}, {"state": "the surface after the step", "is": "a minimum", "lengths_Å": {"Mo80–H108": 1.86}, "bonded_neighbours_Å": {"Mo80": "H108 1.86, H76 1.87, N82 1.96, N91 1.97, Si53 2.36, Si52 2.49, Si44 2.73", "H108": "Si53 1.73, Mo80 1.86"}, "loewdin_charges_e": {"Mo80": 0.6, "H108": -0.12, "mean of all atoms": 0.04}, "gap_eV": {"r²SCAN+rVV10": 0.85, "HSE06-D3(BJ)": 1.36}, "band_edges_from_the_vacuum_eV": {"r²SCAN+rVV10": {"highest_filled": -4.1, "lowest_empty": -3.25}, "HSE06-D3(BJ)": {"highest_filled": -4.54, "lowest_empty": -3.18}}, "dipole_e_Å": 0.35, "other_bonds_since_the_reactants": "Si44–Mo80, Si52–Mo80, Si53–H108 and H76–Mo80 formed"}, {"state": "the leaving gas", "is": "a molecule of C₂H₇N", "lengths_Å": {"H109–N100": 1.01}, "bonded_neighbours_Å": {"N100": "H109 1.01, C99 1.45, C101 1.45", "H109": "N100 1.01"}, "loewdin_charges_e": {"N100": -0.41, "H109": 0.31, "mean of all atoms": 0.04}, "homo_lumo_gap_eV": {"r²SCAN+rVV10": 5.15, "HSE06-D3(BJ)": 5.61}}], "vibrations_at_its_top": {"method": "r²SCAN+rVV10, harmonic, with imaginary wavenumbers written as negative", "moving_atoms": "C2H8N", "zero_point_energy_less_the_reactants_eV": 0.11, "wavenumbers_per_cm": [3088, 3062, 3025, 3009, 2970, 2889, 1837, 1551, 1495, 1489, 1473, 1450, 1430, 1419, 1318, 1242, 1168, 1140, 1091, 1066, 1025, 897, 664, 486, 346, 250, 219, 184, 165, 118, 56, 50, -1191]}, "positions_Å": {"the saddle": "Si53 7.63 5.96 15.11; Mo80 7.82 5.50 17.55; N82 9.70 5.61 18.09; N91 7.15 7.08 18.40; C99 8.21 2.80 17.12; N100 7.38 3.55 18.03; C101 7.11 2.96 19.33; H102 8.66 3.48 16.37; H103 7.64 2.06 16.55; H104 9.04 2.31 17.64; H105 6.43 3.61 19.88; H106 8.03 2.85 19.91; H107 6.64 1.98 19.22; H108 5.97 5.13 17.22; H109 6.40 4.17 17.56", "the surface after the step": "Si44 6.71 4.13 13.63; Si52 4.99 3.23 14.96; Si53 7.61 6.04 15.00; H76 5.99 2.61 16.18; Mo80 6.74 4.32 16.36; N82 8.19 3.39 17.31; N91 5.45 4.90 17.73; H108 7.59 5.94 16.72"}, "notes_on_the_results": {"doubts": ["Another proposed path, which might be lower, came to nothing in DFT. The path has a hump, at which no saddle was found."]}}], "rates": {"about": "Rates are by transition-state theory, from each named method's energies on r²SCAN+rVV10's structures, with a value for each temperature. The spread is the range of the methods' logarithms. rev-vdW-DF2 and optB88-vdW are close kin, so their agreement shows little. Gases are ideal, with their translation, rigid rotation, symmetry number and spin. Calculated vibrations are r²SCAN+rVV10's harmonic ones, of the whole molecule and of the surface's light atoms that it engages. A small imaginary one counts as real, and any under 50 cm⁻¹ is raised to that. Every site is taken to cover 0.2 nm², to match the calculated one, to ignore its neighbours and to trap each molecule that strikes it while it's empty. Desorption follows from that by detailed balance. “At once” marks a constant over kT/h, about 10¹³ s⁻¹, where this theory fails and no spread is given. A reaction's rate is how fast an unreacted site is converted for good, if that were its only reaction. A product can fall back until its by-product leaves, or until a further step uses it up, which is assumed to take a second. Only the time that a site spends unreacted is counted, so a rate can exceed that step's. The rate includes the wait for a molecule, so it can't exceed the collisions, and methods that all reach that limit may still differ on the barrier. Tunnelling, other conformers and a weakly bound molecule's free gliding are left out, so the spread isn't the whole error. These are single steps on an ideal face, and not rates of growth.", "celsius": [150, 250, 350, 450], "gas_pressure_Pa": 10, "log10_collisions_with_a_site_per_second": [5.3, 5.2, 5.2, 5.1], "the_whole_molecule": {"vibrations": "calculated", "entropy_of_adsorption_J_per_mol_K_at_250_C_and_1_bar": -131, "desorption": {"log10_rate_constant_per_second": {"r²SCAN+rVV10": ["at once", "at once", "at once", "at once"], "rev-vdW-DF2": ["at once", "at once", "at once", "at once"], "optB88-vdW": ["at once", "at once", "at once", "at once"], "HSE06-D3(BJ)": ["at once", "at once", "at once", "at once"]}}, "log10_share_of_sites_taken_if_it_did_not_react": {"r²SCAN+rVV10": [-8.4, -8.8, -9.2, -9.4], "rev-vdW-DF2": [-8.9, -9.2, -9.5, -9.7], "optB88-vdW": [-9.3, -9.6, -9.8, -9.9], "HSE06-D3(BJ)": [-10.4, -10.4, -10.5, -10.6], "spread": [2.0, 1.6, 1.3, 1.2]}}, "reactions": [{"equation": "Mo(NMe₂)₃* + H₂ → MoH(NMe₂)₂* + HNMe₂", "vibrations": "calculated", "over_its_transition_state_from_the_bound_molecule": {"log10_prefactor_per_second_at_250_C": 13.8, "arrhenius_activation_energy_eV_at_250_C": {"r²SCAN+rVV10": 1.08, "rev-vdW-DF2": 1.08, "optB88-vdW": 1.11, "HSE06-D3(BJ)": 0.99}, "log10_rate_constant_per_second": {"r²SCAN+rVV10": [0.9, 3.3, 5.0, 6.2], "rev-vdW-DF2": [0.9, 3.4, 5.0, 6.3], "optB88-vdW": [0.5, 3.1, 4.8, 6.0], "HSE06-D3(BJ)": [2.0, 4.2, 5.8, 6.9], "spread": [1.5, 1.1, 1.0, 0.9]}}, "log10_reverse_rate_constant_per_second": {"r²SCAN+rVV10": [7.1, 8.3, 9.1, 9.8], "rev-vdW-DF2": [7.9, 9.0, 9.7, 10.2], "optB88-vdW": [7.6, 8.8, 9.5, 10.1], "HSE06-D3(BJ)": [4.8, 6.4, 7.6, 8.4], "spread": [3.1, 2.6, 2.1, 1.8]}, "desorption_of_its_by_product": {"log10_prefactor_per_second_at_250_C": 17.2, "arrhenius_activation_energy_eV_at_250_C": {"r²SCAN+rVV10": 0.49, "optB88-vdW": 0.61, "HSE06-D3(BJ)": 0.64}, "log10_rate_constant_per_second": {"r²SCAN+rVV10": [11.3, 12.5, "at once", "at once"], "rev-vdW-DF2": [12.2, "at once", "at once", "at once"], "optB88-vdW": [9.9, 11.3, 12.2, 12.9], "HSE06-D3(BJ)": [9.5, 11.0, 12.0, 12.6], "spread": [2.7, null, null, null]}}, "log10_chance_that_a_colliding_molecule_reacts_before_it_leaves": {"r²SCAN+rVV10": [-12.8, -10.7, -9.3, -8.3], "rev-vdW-DF2": [-13.2, -11.1, -9.6, -8.6], "optB88-vdW": [-14.0, -11.7, -10.2, -9.0], "HSE06-D3(BJ)": [-13.7, -11.4, -9.9, -8.8], "spread": [1.2, 1.0, 0.9, 0.7]}, "log10_rate_per_site_per_second": {"r²SCAN+rVV10": [-7.5, -5.5, -4.2, -3.2], "rev-vdW-DF2": [-7.9, -5.9, -4.5, -3.4], "optB88-vdW": [-8.7, -6.5, -5.0, -3.9], "HSE06-D3(BJ)": [-8.4, -6.2, -4.8, -3.7], "spread": [1.2, 1.0, 0.8, 0.7]}}]}, "notes_on_the_results": {"doubts": ["D3's coefficients for Mo switch near these structures, by a step of about 0.11 eV for each such atom, so HSE06-D3(BJ)'s values are less sure."]}, "run_times": ["r²SCAN+rVV10 relaxation in our DFT code, with the learned potential PET-MAD choosing the steps, 6 runs (99 to 109 atoms): 192 to 479 s each on 16 vCPUs (AMD EPYC, Intel Xeon).", "r²SCAN+rVV10 single point in our DFT code, with a search for lower electronic states, 10 runs (99 to 109 atoms): 147 to 874 s each on 16 vCPUs (AMD EPYC, Intel Xeon).", "r²SCAN+rVV10 relaxation of a molecule in our DFT code, with the learned potential PET-MAD choosing the steps, 2 runs (2 to 10 atoms): 15 to 28 s each on 8 vCPUs (AMD EPYC).", "r²SCAN+rVV10 single point of a molecule in our DFT code, with a search for lower electronic states, 2 runs (2 to 10 atoms): 15 to 46 s each on 8 vCPUs (AMD EPYC, Intel Xeon).", "search for the step's paths with the learned potential PET-MAD and D3(BJ) (109 atoms): 2,683 s on 16 vCPUs (AMD EPYC).", "first guesses at the step's saddles with the learned potential PET-MAD and D3(BJ) (109 atoms): 434 s on 16 vCPUs (AMD EPYC).", "searches for saddles and their ends with a learned potential, and not DFT, 3 runs (109 atoms): 12 to 122 s each on one shared H100.", "checks of the proposed structures with the learned potential PET-MAD and D3(BJ) (109 atoms): 663 s on 8 vCPUs (AMD EPYC).", "r²SCAN+rVV10 search for saddles and their ends in our DFT code, with the learned potential PET-MAD choosing the steps (109 atoms): 6,906 s on 32 vCPUs (Intel Xeon).", "anneals by molecular dynamics, and relaxations with a learned potential, and not DFT (99 atoms): 54 s on one shared H100.", "rev-vdW-DF2 single point of a molecule in our DFT code, with a search for lower electronic states, 2 runs (2 to 10 atoms): 9 to 19 s each on 8 vCPUs (AMD EPYC).", "optB88-vdW single point of a molecule in our DFT code, with a search for lower electronic states, 2 runs (2 to 10 atoms): 10 to 20 s each on 8 vCPUs (AMD EPYC).", "HSE06-D3(BJ) single point of a molecule in our DFT code, with a search for lower electronic states, 2 runs (2 to 10 atoms): 16 to 23 s each on 8 vCPUs (AMD EPYC, Intel Xeon).", "rev-vdW-DF2 single point in our DFT code, with a search for lower electronic states (107 atoms): 295 s on 16 vCPUs (Intel Xeon).", "optB88-vdW single point in our DFT code, with a search for lower electronic states (107 atoms): 123 s on 16 vCPUs (AMD EPYC).", "HSE06-D3(BJ) single point in our DFT code, with a search for lower electronic states (107 atoms): 1,327 s on 16 vCPUs (Intel Xeon).", "rev-vdW-DF2 single points on 4 structures in our DFT code, with a search for lower electronic states (109 atoms): 342 s on 16 vCPUs (AMD EPYC).", "optB88-vdW single points on 4 structures in our DFT code, with a search for lower electronic states (109 atoms): 322 s on 16 vCPUs (AMD EPYC).", "HSE06-D3(BJ) single points on 4 structures in our DFT code, with a search for lower electronic states (109 atoms): 4,273 s on 16 vCPUs (Intel Xeon).", "r²SCAN+rVV10 force constants by finite differences in our DFT code, 7 runs (99 to 109 atoms): 625 to 2,474 s each on 16 vCPUs (Intel Xeon).", "r²SCAN+rVV10 force constants by finite differences in our DFT code, 2 runs (2 to 10 atoms): 29 to 679 s each on 8 vCPUs (AMD EPYC, Intel Xeon)."]}